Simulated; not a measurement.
{"formula": "Ni3Al", "space_group": "Pmmn", "property": "plasma frequency and Fermi velocity", "method": {"name": "r²SCAN", "program": "The DFT code and BoltzTraP2 26.3.1", "known_error": "In our tests on 28 metals, its plasma frequencies missed the measured ones by 13% in the median and were mostly too high, most of all in the magnets Fe and FeSn, at 1.7 and 2.6 times the measured."}, "notes": ["BoltzTraP2 interpolated the bands from 520 irreducible k-points. The sums over the Fermi surface are at 300 K, without spin–orbit coupling. The plasma frequency is Drude's, unscreened. All electrons are taken to have one mean free path λ, which isn't calculated. Correlations that make electrons heavier are left out.", "These are the figures of the magnetic order that is given, and can change much with that order."], "caution": "The crystal's structure or ground state is in some doubt; see the notes after the results.", "structure": {"origin_choice": 2, "cell": {"a": 4.049, "b": 5.065, "c": 4.295}, "sites": [["Ni", "2a", 0.25, 0.25, 0.1826], ["Ni", "4e", 0.25, 0.5032, 0.6723], ["Al", "2b", 0.25, 0.75, 0.1725]], "relaxed_in": "r²SCAN", "starting_structure": "a calculated one from the Alexandria database"}, "values": {"plasma_frequency_eV": 2.99, "rms_fermi_velocity_1e5_m_per_s": 2.02, "resistivity_times_mean_free_path_1e-16_ohm_m2": 12.8, "lowest_plasma_frequency_eV": 2.6, "highest_plasma_frequency_eV": 3.29, "resistivity_times_mean_free_path_along_best_axis_1e-16_ohm_m2": 11.3, "resistivity_times_mean_free_path_along_worst_axis_1e-16_ohm_m2": 16.8}, "ground_state": {"method": "r²SCAN", "program": "dft", "energy_above_hull_meV_per_atom": 46, "magnetic_order": "antiferromagnetic", "kind_of_order_is_decided_in_this_method": false}, "notes_on_the_results": {"notes": ["The plasma frequency is 3.29 eV along c, 3.03 along a and 2.60 along b, with a root mean square of 2.99. On their own k-mesh, these sums have 0.92 states per eV and atom at the Fermi level.", "The resistivity times λ is 11.3 × 10⁻¹⁶ Ω m² along c, 11.5 along a and 16.8 along b, with a harmonic mean of 12.8.", "The remaining notes are on the crystal's structure and ground state.", "The crystal lies 46 meV per atom above another structure of this formula, one from the Materials Project in space group Pm-3m.", "The magnetic order is undecided, since the lowest states are too close to rank with confidence. DFT often gives a metal weak moments that the real one lacks, so this one's may not be real."]}, "run_times": {"this_property": ["r²SCAN single point with band energies, 6 runs (16 atoms, 504 k-points, spin-polarised): from 32 s (bands at 90 k-points) to 61 s (bands at 320 k-points) on 16 vCPUs, summing to 4.3 min.", "BoltzTraP2, band interpolation and Boltzmann transport, 3 runs (16 atoms, 28 bands): from 9 s (90 irreducible k-points) to 11 s (520 irreducible k-points) on 4 vCPUs (Intel Xeon), summing to 30 s.", "Together these used 72 vCPU-minutes."]}}